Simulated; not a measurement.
{"formula": "Ca2Rh4InSb3", "space_group": "P-4m2", "property": "orbital make-up of the electronic states", "method": {"name": "r²SCAN, with Löwdin's projections of the states", "program": "our DFT code", "known_error": "In our tests on 61 crystals, our DFT code and VASP agreed within 0.05 eV on a centre and 1 point on a share nine times in ten, but another choice of orbitals often changes a share by 10 to 60% of itself, and typically moves a centre by 0.1 eV, or by 0.3 for an early metal's d and 0.7 for a metal's p."}, "notes": ["Our DFT code projects the states on free atoms' orbitals, made orthogonal by Löwdin's method, and our own script averages over energy, so counts and shares are approximate.", "A shell's centre is the mean energy of the middle 80% of its filled states, over all its element's atoms, and its marks are the means around their 10% and 90% points. Its count includes its share of the bonds, so a formally empty shell has one too.", "Energies are from the Fermi level, and states are counted down to −12 eV, or −17 for In 5s, In 5p, Sb 5s and Sb 5p. A shell may have gaps between its marks, so its centre is a mean and needn't be a level. Weight in a distant band can pull a mark far out, and the centre too.", "Densities of states are of both spins, and are converged to about 5%, except beside narrow peaks and in dips. Those at the Fermi level are averaged over about 0.1 eV, so beside a steep edge they take in its tail.", "The rest of the states lies in shells that aren't named, such as most elements' outer s, or in no orbital, as between the atoms. Most metals' empty p shells aren't projected on, so their neighbours' counts and shares take in part of that weight.", "The empty d shell of Ca is projected on for the shares, and not for the counts.", "The d shell of Ca is wide enough to take in part of the neighbours' states, so its weight at the Fermi level can be too high.", "These states are calculated without spin–orbit coupling, which would split In 5p and Sb 5p."], "structure": {"cell": {"a": 4.366, "c": 11.025}, "sites": [["Ca", "2g", 0, 0.5, 0.2489], ["Rh", "1a", 0, 0, 0], ["Rh", "1b", 0.5, 0.5, 0], ["Rh", "2g", 0, 0.5, 0.6375], ["In", "1c", 0.5, 0.5, 0.5], ["Sb", "1d", 0, 0, 0.5], ["Sb", "2g", 0, 0.5, 0.868]], "relaxed_in": "r²SCAN", "starting_structure": "a calculated one from the Alexandria database"}, "values": {"filled_shells": {"Rh 4d": {"electrons_per_atom": 8.6, "centre_eV": -2.57, "lower_mark_eV": -4.6, "upper_mark_eV": -1.2}, "In 5s": {"electrons_per_atom": 1.2, "centre_eV": -6.09, "lower_mark_eV": -8.8, "upper_mark_eV": -2.1}, "In 5p": {"electrons_per_atom": 2.2, "centre_eV": null, "lower_mark_eV": null, "upper_mark_eV": -0.4}, "Sb 5s": {"electrons_per_atom": 1.6, "centre_eV": -10.28, "lower_mark_eV": -11.1, "upper_mark_eV": -5.7}, "Sb 5p": {"electrons_per_atom": 3.5, "centre_eV": -3.88, "lower_mark_eV": -5.6, "upper_mark_eV": -0.8}}, "states_at_the_fermi_level_per_eV_per_atom": 0.54, "mean_states_per_eV_per_atom_in_ranges_from_the_fermi_level": {"−1.5 to 0 eV": 0.55, "−0.3 to 0 eV": 0.61, "0 to 0.3 eV": 0.55, "0 to 1.5 eV": 0.47}, "shares_at_the_fermi_level_percent": {"Rh 4d": 43, "Sb 5p": 24, "Ca 3d": 14, "In 5p": 9, "Sb 5s": 2, "In 5s": 1, "the rest": 7}, "states_at_the_fermi_level_per_eV_per_atom_of_its_element": {"Ca 3d": 0.39, "Rh 4d": 0.58, "In 5s": 0.053, "In 5p": 0.47, "Sb 5s": 0.03, "Sb 5p": 0.43}}, "ground_state": {"method": "r²SCAN", "program": "our DFT code", "energy_above_hull_meV_per_atom": 46, "magnetic_order": "none"}, "notes_on_the_results": {"notes": ["Part of In 5p lies far down, among the s bands, which pull its lower mark down to −9.2 eV, and can pull its centre too, which comes out at −3.42 eV, so neither is given as a value.", "Within 1.5 eV of the Fermi level the density of states, per eV and atom and averaged over about 0.1 eV, is highest (0.97) at the lower end of that range. Within 1.5 eV of the Fermi level it is lowest (0.31) at the upper end of that range."]}, "run_times": {"this_property": ["Our DFT code, r²SCAN single point with density of states, 2 runs (10 atoms, 256 k-points, 1,350-point k-mesh for the density of states): 32 to 35 s each on 16 vCPUs (AMD EPYC).", "Of these, the runs added for the analysis of the shells (methods run: r²SCAN) used 9.3 vCPU-minutes.", "Of these, the runs added for the analysis of the Fermi level (methods run: r²SCAN) used 8.5 vCPU-minutes.", "A calculation may also rest on runs that weren't added for it."]}}